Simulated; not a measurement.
{"formula": "AlWO4", "space_group": "Cmmm", "property": "Raman spectrum", "method": {"name": "harmonic modes at Γ, from force constants by displacements in r²SCAN+U", "program": "The DFT code, with our own scripts for the modes and their symmetries", "known_error": "In our tests on 11 magnets with a gap, ten of them with a U, half of 62 measured Raman lines were met within 1.2%, and nine in ten within 3.8%."}, "notes": ["Only a few kinds of bond are examined in naming a mode's motion, so it may also stretch others.", "The magnetic order has less symmetry than the atoms, and the modes are averaged over its domains, so any splitting that it causes is left out.", "Scattering by magnons is left out.", "The values leave out spin–orbit coupling.", "The remaining notes are on the crystal's structure and ground state.", "A measured crystal that otherwise matches it is reported with a distortion to a lower symmetry, which the calculated one lacks.", "The gap in r²SCAN+U may be too narrow, but a U on Mo or W can also open a gap in a crystal that is really a metal.", "The magnetic orders were compared without spin–orbit coupling, which is strong on W, and can change which is lowest.", "r²SCAN+U can choose the wrong magnetic order, or give one to a crystal that really has none.", "A U can give moments to a compound with one d electron that really has none, as it does the metal SrVO₃, and VO₂, whose ions really pair."], "caution": "The crystal's structure or ground state is in some doubt; see the notes after the results.", "values": {"lines_allowed_by_symmetry": 6, "strongest_line_cm-1": null, "strongest_line_percent_of_area": null, "strongest_line_efficiency_1e-9_per_cm_per_sr": null, "total_efficiency_1e-9_per_cm_per_sr": null, "lines": [{"frequency_cm-1": 171, "symmetry": "B1g", "kinetic_energy_and_motion": "O 100%"}, {"frequency_cm-1": 398, "symmetry": "B2g", "kinetic_energy_and_motion": "O 100%; stretches Al–O"}, {"frequency_cm-1": 477, "symmetry": "B1g", "kinetic_energy_and_motion": "O 100%"}, {"frequency_cm-1": 576, "symmetry": "B3g", "kinetic_energy_and_motion": "O 100%; stretches W–O"}, {"frequency_cm-1": 629, "symmetry": "Ag", "kinetic_energy_and_motion": "O 100%; stretches W–O and Al–O"}, {"frequency_cm-1": 876, "symmetry": "Ag", "kinetic_energy_and_motion": "O 100%; stretches W–O and Al–O"}], "optical_modes_by_where_symmetry_allows_them": {"Raman": "2Ag + 2B1g + B2g + B3g", "infrared": "3B1u + 3B2u + 3B3u"}}, "structure": {"cell": {"a": 6.304, "b": 6.469, "c": 2.96}, "sites": [["Al", "2a", 0, 0, 0], ["W", "2c", 0.5, 0, 0.5], ["O", "4h", 0.1973, 0, 0.5], ["O", "4i", 0, 0.2906, 0]], "relaxed_in": "r²SCAN+U (U = 3 eV on W)", "starting_structure": "a calculated one from the Materials Project"}, "ground_state": {"method": "r²SCAN+U", "program": "dft", "energy_above_hull_meV_per_atom": 7, "magnetic_order": "antiferromagnetic"}, "notes_on_the_results": {"notes": ["The lines' areas aren't calculated. The DFT code gives a magnet's only in a GGA, and in PBEsol without a U this one has no gap, or almost none.", "A separate calculation of its harmonic spectrum, by frozen waves, found no imaginary mode at its own wavevectors.", "The remaining notes are on the crystal's structure and ground state.", "The crystal lies 7 meV per atom above another structure of this formula, a measured one (COD 1544388) in space group C2/m.", "A U works against bonds between atoms of Mo or W, and favours moments in their place. In this crystal, atoms of Mo or W have moments, and their polyhedra share edges or faces. Not all such neighbours really bond. But if these do, their moments, their couplings and the gap may be false, and a form with shorter bonds may be more stable. An oxide may also seem much more stable than it is: of 36 with such moments, the U lowered the energy above the hull in 28, and by over 100 meV per atom in 11."]}, "run_times": {"this_property": ["r²SCAN+U finite-difference Γ-point phonons with their ground state (12 atoms, 120 k-points, spin-polarised): 4.4 min on 16 vCPUs (AMD EPYC).", "PBEsol single point (12 atoms, 72 k-points, spin-polarised): 8 s on 4 vCPUs (AMD EPYC).", "Together these used 71 vCPU-minutes."]}}